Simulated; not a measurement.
{"compound": "Mg2(dmamp)2(acac)2", "formula": "C22H42Mg2N2O6", "g_per_mol": 479.2, "ligands_with_charges_guessed_from_their_bond_lengths": {"dmamp": "CN(C)CC(C)(C)[O-], bound by 1 N and 1 O to 2 metal atoms", "acac": "CC(=O)C=C(C)[O-], bound by 2 O"}, "crystal": "The start is a measured structure (at 100 K, Kim et al., 2015, doi:10.1039/c4dt03497j; COD 7033272). As it's used here, it's in P-1 and is made of molecules, with 1 C22H42Mg2N2O6 in a primitive cell.", "method": "Plane-wave PAW DFT in VASP 6.6.1, at 520 eV, without spin–orbit coupling. rev-vdW-DF2 relaxed the crystal, with its cell and in its starting symmetry unless a mode at Γ proved clearly unstable, and the free molecule. r²SCAN-D4, r²SCAN+rVV10 and, in all but the dearest crystals, PBE0-D4 are single points on those structures. The compound is taken to stay this crystal and to evaporate whole: melting, other crystal forms, the loss of a ligand and decomposition weren't calculated, so a value doesn't show that it can be sublimed. Each molecule is in a cube that keeps it over 9 Å from its images, with a dipole correction. The crystal's k-mesh is 2×2×2 for its energies, in a primitive cell of 7.1×10.2×10.5 Å. PBE0's exact exchange is cut off at 7 Å in both phases. No other size of molecule was tried in the vapour. Every method shares rev-vdW-DF2's harmonic vibrations. The crystal has no thermal expansion or disorder, which overstates the entropy of sublimation and the pressure. The gas is ideal, with one conformer and any mirror image. Above its melting point the real pressure is the liquid's, which is lower. The vibrations come from finite differences, of 0.007 Å in the gas and 0.015 Å in the crystal, in a cell of 148 atoms at one k-point, with Phonopy and no dipole–dipole correction. Imaginary modes count as real, and none as under 8 cm⁻¹. By our own approximation, each group that can turn has a weak further spring, so that its entropy tends to a free rotor's and doesn't grow without limit.", "known_errors": ["In a check against measurements, rev-vdW-DF2 met our marks for enthalpies and temperatures, but missed our mark for changes between like compounds. They're mostly halides, carbonyls, cyclopentadienyls and β-diketonates, with no amide or alkoxide. Some vibrations, single points and gases' shapes were redone after its first scores.", "On 69 measured crystals the enthalpy's mean error was 13% in rev-vdW-DF2, 13% in r²SCAN-D4, 19% in r²SCAN+rVV10 and 11% in PBE0-D4, with biases of +8%, +3%, +17% and +3%. Part of that is the measurements', as two of one compound differ by 13% on average, in the 39 that have several. In rev-vdW-DF2 the change between 92 like pairs was off by 14 kJ/mol (81% of its mean size), with the right sign in 40 of the 53 changes of 10 kJ/mol or more.", "On 29, the kelvins at which a measured pressure is reached were off by 8%, 12%, 8% and 12%, in that order of methods, and the pressures by a mean 1.0, 1.6, 1.0 and 1.7 powers of ten. For the 16 metal-organics, hypothetical packings included, log10 of the calculated pressure over the measured one averaged +1.2, +1.9, +0.1 and +2.4, and 9 M(acac)3's entropies of sublimation were 12 to 20% too high, which r²SCAN+rVV10's high enthalpies offset.", "Hypothetical packings were off by 24% in 25 enthalpies and 15% in 6 temperatures, in rev-vdW-DF2. The worst temperature, ZrBr4's, was off by -44%.", "A second DFT program, our DFT code, repeated 44 early crystals' static energies on the same structures. It differed by a mean 1.5% in r²SCAN+rVV10, but was always lower in rev-vdW-DF2: by 4 to 7% for compounds with carbon, and by up to 18% for halides.", "In small crystals, 680 eV (six tested) or finer grids (five) moved the static energies by 0.6% at most. Another 3 Å on the least vacuum and the mesh's least repeat (eleven) moved them by up to 0.3%, or 2% in SbI3. A larger cell for the vibrations moved six crystals' entropies by up to 1.6%, and their lowest optical modes by up to 7%, but in 39 whose first cell had forces of over 0.04 eV/Å it moved the entropy by up to 6%, and in 17 of those a low mode by 10 to 58%. ", "For a random 30 early molecules of over 35 atoms, a longer search of the gas's shapes, from another seed, gained at most 0.6 kJ/mol (0.3% of the static energy). "], "spin": {"net_unpaired_electrons": "0", "about": "No other spin of the crystal's own molecule was calculated. The monomer's spin was chosen separately."}, "sublimation": [{"change": "Mg2(dmamp)2(acac)2, crystal → Mg2(dmamp)2(acac)2, gas", "static_energy_kJ_per_mol": {"rev-vdW-DF2": 150.5, "r²SCAN-D4": 133.4, "r²SCAN+rVV10": 155.0, "PBE0-D4": 125.9, "range": "29.1 kJ/mol, 21% of their mean size"}, "enthalpy_at_298_K_kJ_per_mol": {"rev-vdW-DF2": 145.7, "r²SCAN-D4": 128.6, "r²SCAN+rVV10": 150.2, "PBE0-D4": 121.1, "range": "29.1 kJ/mol, 21% of their mean size"}, "entropy_at_298_K_and_1_bar_J_per_mol_K": 282, "zero_point_change_kJ_per_mol": -5.4}, {"change": "1/2 Mg2(dmamp)2(acac)2, crystal → MgC11H21NO3 (the monomer), gas", "static_energy_kJ_per_mol": {"rev-vdW-DF2": 190.5, "r²SCAN-D4": 190.3, "r²SCAN+rVV10": 203.3, "PBE0-D4": 182.1, "range": "21.2 kJ/mol, 11% of their mean size"}, "enthalpy_at_298_K_kJ_per_mol": {"rev-vdW-DF2": 184.9, "r²SCAN-D4": 184.7, "r²SCAN+rVV10": 197.7, "PBE0-D4": 176.5, "range": "21.2 kJ/mol, 11% of their mean size"}, "entropy_at_298_K_and_1_bar_J_per_mol_K": 255, "zero_point_change_kJ_per_mol": -5.7}], "vapour_pressure_over_the_crystal": {"°C": [25, 100, 150, 200], "log10_Pa": {"r²SCAN-D4": [-2.8, 3.8, 5.5], "r²SCAN+rVV10": [-6.6, -1.3, 1.2, 3.1], "PBE0-D4": [-1.5, 2.8, 4.7, 6.3]}, "K_at_which_it_is_133_Pa_(1_Torr)": {"rev-vdW-DF2": 433, "r²SCAN-D4": 382, "r²SCAN+rVV10": 447, "PBE0-D4": 359, "range": "88 K, 22% of their mean size"}, "share_of_the_molecules_there": {"Mg2(dmamp)2(acac)2": {"rev-vdW-DF2": 1.0, "r²SCAN-D4": 1.0, "r²SCAN+rVV10": 1.0, "PBE0-D4": 1.0}, "MgC11H21NO3 (the monomer)": {"rev-vdW-DF2": 7.1e-07, "r²SCAN-D4": 7.9e-10, "r²SCAN+rVV10": 1.1e-07, "PBE0-D4": 3.4e-10}}}, "parts_of_the_first_static_energy_kJ_per_mol": {"parting_the_rigid_molecules_in_rev-vdW-DF2": 161.5, "their_relaxing_in_the_gas_in_rev-vdW-DF2": -11.0, "the_D4_term_of_r²SCAN-D4": 94.9, "the_D4_term_of_PBE0-D4": 149.1}, "in_rev-vdW-DF2": {"mean_bonds_Å": {"measured": {"Mg–O": 1.989, "Mg–N": 2.242, "Mg to Mg (bridged, and perhaps no bond)": 3.025}, "relaxed_crystal": {"Mg–O": 2.002, "Mg–N": 2.269, "Mg to Mg (bridged, and perhaps no bond)": 3.025}, "gas": {"Mg–O": 1.994, "Mg–N": 2.253, "Mg to Mg (bridged, and perhaps no bond)": 3.036}}, "crystal": {"density_g_per_cm3": 1.198, "short_contacts_between_molecules_Å": {"H···H": 2.14, "O···H": 2.53, "C···C": 3.37, "Mg···C": 3.96}, "lowest_optical_modes_at_Γ_cm-1": "28 43 53 54 57 62 68 73 85 92 92 94", "space_group": "P-1", "hall_symbol": "-P 1", "cell_Å_and_degrees": [7.144, 10.18, 10.502, 104.245, 109.042, 102.018], "fractional_sites": "Mg 0.1680 0.1407 0.0465; O 0.0924 0.3216 0.0885; O 0.4551 0.2413 0.2032; O 0.9430 0.9940 0.8678; N 0.3058 0.1682 0.8846; C 0.4063 0.4656 0.2923; C 0.2034 0.4396 0.1919; C 0.5218 0.3686 0.2921; C 0.1080 0.5589 0.2027; C 0.7423 0.4170 0.4024; C 0.9834 0.8437 0.6668; C 0.7370 0.9851 0.6288; C 0.9463 0.9838 0.7320; C 0.4128 0.3210 0.9206; C 0.4540 0.0900 0.8704; C 0.1155 0.1195 0.7512; H 0.4825 0.5706 0.3758; H 0.9466 0.5175 0.1927; H 0.0989 0.5991 0.1128; H 0.1977 0.6488 0.3037; H 0.7624 0.3383 0.4573; H 0.7854 0.5230 0.4816; H 0.8500 0.4186 0.3474; H 0.8451 0.7531 0.6401; H 0.0085 0.8397 0.5678; H 0.1182 0.8283 0.7425; H 0.6097 0.8933 0.6151; H 0.7379 0.9794 0.5226; H 0.7044 0.0836 0.6726; H 0.3102 0.3835 0.9392; H 0.5550 0.3562 0.0191; H 0.4573 0.3413 0.8337; H 0.5970 0.1355 0.9694; H 0.4975 0.1006 0.7805; H 0.3882 0.9760 0.8507; H 0.0461 0.2068 0.7584; H 0.1569 0.1055 0.6565"}, "gas": {"Mg2(dmamp)2(acac)2": {"search": "The learned potential OrbMol-v2 relaxed 24 shaken starts, with any groups turned, and no other isomer tried. DFT relaxed the shape that it has in the crystal's start, and the potential's lowest. They ended within 0.3 kJ/mol.", "ligand_atoms_at_bonding_distance": "Mg has 1 N and 4 O (×2)", "dipole_D": 0.0, "symmetry_within_0.3_Å": {"symmetry_number": 1}, "lowest_modes_cm-1": "13 22 25 31 36 38 44 45 66 78 79 89", "structure_Å": "Mg -0.775 -1.154 0.610; Mg 0.775 1.154 -0.610; O 0.116 -2.426 1.857; O -2.511 -1.361 1.618; O -0.116 2.426 -1.857; O 2.511 1.361 -1.618; O 0.379 -0.741 -0.967; O -0.379 0.741 0.967; N -1.536 -2.595 -0.945; N 1.536 2.595 0.945; C -1.698 -2.754 3.376; C 1.698 2.754 -3.376; C -0.372 -2.932 2.927; C -2.688 -1.995 2.714; C 0.372 2.932 -2.927; C 2.688 1.995 -2.714; C 0.572 -3.779 3.748; C -4.068 -1.897 3.324; C -0.572 3.779 -3.748; C 4.068 1.897 -3.324; C 0.320 -1.044 -3.374; C 2.054 -2.160 -1.965; C -0.320 1.044 3.374; C -2.054 2.160 1.965; C 0.594 -1.677 -1.997; C -0.594 1.677 1.997; C -2.126 -3.827 -0.403; C -2.546 -1.865 -1.728; C 2.126 3.827 0.403; C 2.546 1.865 1.728; C -0.322 -2.914 -1.725; C 0.322 2.914 1.725; H -1.982 -3.244 4.308; H 1.982 3.244 -4.308; H 1.430 -3.161 4.059; H 0.975 -4.587 3.118; H 0.096 -4.212 4.637; H -4.817 -2.216 2.582; H -4.282 -0.842 3.558; H -4.177 -2.499 4.235; H -1.430 3.161 -4.059; H -0.975 4.587 -3.118; H -0.096 4.212 -4.637; H 4.282 0.842 -3.558; H 4.177 2.499 -4.235; H 4.817 2.216 -2.582; H 1.010 -0.201 -3.533; H 0.476 -1.774 -4.185; H -0.705 -0.655 -3.452; H 2.727 -1.316 -2.176; H 2.236 -2.957 -2.707; H 2.291 -2.550 -0.962; H -1.010 0.201 3.533; H -0.476 1.774 4.185; H 0.705 0.655 3.452; H -2.727 1.316 2.176; H -2.236 2.957 2.707; H -2.291 2.550 0.962; H -1.392 -4.333 0.242; H -3.007 -3.571 0.202; H -2.435 -4.523 -1.210; H -3.433 -1.701 -1.099; H -2.845 -2.430 -2.635; H -2.150 -0.887 -2.031; H 1.392 4.333 -0.242; H 3.007 3.571 -0.202; H 2.435 4.523 1.210; H 3.433 1.701 1.099; H 2.845 2.430 2.635; H 2.150 0.887 2.031; H 0.247 -3.633 -1.112; H -0.591 -3.426 -2.674; H -0.247 3.633 1.112; H 0.591 3.426 2.674"}, "MgC11H21NO3 (the monomer)": {"search": "The learned potential OrbMol-v2 relaxed 24 shaken starts, with its groups turned and its ligands swung about the metal. DFT relaxed the shape that it has in the crystal's start, and the potential's lowest. They ended within 0.3 kJ/mol.", "net_unpaired_electrons": 0, "ligand_atoms_at_bonding_distance": "Mg has 1 N and 3 O", "dipole_D": 4.99, "symmetry_within_0.3_Å": {"symmetry_number": 1, "is_chiral": true}, "lowest_modes_cm-1": "12 29 33 70 81 91 118 128 131 148 154 158", "structure_Å": "Mg -0.180 0.348 -0.325; O -0.946 -1.148 -1.338; O 1.585 0.108 -1.146; O -1.023 1.911 0.277; N -0.049 -0.258 1.766; C 1.032 -1.762 -2.525; C -0.328 -1.898 -2.178; C 1.910 -0.785 -2.011; C -1.150 -2.988 -2.817; C 3.340 -0.752 -2.486; C -0.076 3.062 2.175; C -2.529 2.634 2.011; C -1.140 2.068 1.661; C -0.445 -1.661 1.988; C 1.305 -0.051 2.315; C -1.051 0.670 2.366; H 1.436 -2.464 -3.254; H -1.576 -3.629 -2.029; H -0.572 -3.605 -3.515; H -2.000 -2.532 -3.348; H 4.012 -0.852 -1.619; H 3.547 0.232 -2.934; H 3.566 -1.540 -3.215; H -0.293 4.054 1.752; H -0.071 3.144 3.276; H 0.931 2.785 1.834; H -2.640 3.625 1.547; H -2.678 2.736 3.100; H -3.312 1.976 1.604; H -1.424 -1.849 1.527; H 0.295 -2.329 1.520; H -0.502 -1.900 3.068; H 2.006 -0.744 1.829; H 1.319 -0.232 3.409; H 1.643 0.973 2.125; H -2.032 0.187 2.223; H -0.878 0.761 3.458"}}}, "doubts": ["Some of these results are doubtful; see the notes after them."], "notes_on_the_results": {"doubts": ["Free Mg2(dmamp)2(acac)2 has 1 mode under 15 cm⁻¹ in size. Unless it's only a group's turning, such a mode swings too far in the harmonic model, and each may overstate the pressure two to four times."]}, "run_times": ["r²SCAN single point on a molecule, to choose its spin, in VASP (74 atoms): 58 s on 32 vCPUs (AMD EPYC).", "rev-vdW-DF2 relaxation of a crystal and its cell in VASP (74 atoms): 1,145 s on 16 vCPUs (AMD EPYC).", "rev-vdW-DF2 force constants of a crystal by finite differences in VASP, 2 runs (148 atoms): 4,176 to 4,516 s each on 16 vCPUs (AMD EPYC, Intel Xeon).", "phonons and free energies from the force constants, in Phonopy (74 atoms): 4 s on 4 vCPUs (AMD EPYC).", "single points on a crystal, up to r²SCAN+rVV10, in VASP (74 atoms): 230 s on 16 vCPUs (Intel Xeon).", "single points on a crystal, up to PBE0, in VASP (74 atoms): 1,713 s on 16 vCPUs (AMD EPYC).", "rev-vdW-DF2 single point on a molecule in its crystal's shape, in VASP (74 atoms): 133 s on 32 vCPUs (Intel Xeon).", "a search of a molecule's shapes, with the learned potential OrbMol-v2, 3 runs (37 to 74 atoms): 105 to 295 s each on 8 vCPUs (AMD EPYC).", "rev-vdW-DF2 relaxation of a molecule in VASP, 2 runs (74 atoms): 596 to 1,086 s each on 32 vCPUs (AMD EPYC).", "rev-vdW-DF2 force constants of a molecule by finite differences in VASP, 9 runs (74 atoms): 1,242 to 2,274 s each on 32 vCPUs (AMD EPYC, Intel Xeon).", "single points on a molecule, up to r²SCAN+rVV10, in VASP (74 atoms): 428 s on 32 vCPUs (AMD EPYC).", "single points on a molecule, up to PBE0, in VASP (74 atoms): 629 s on 32 vCPUs (AMD EPYC).", "r²SCAN single point on a molecule, to choose its spin, in VASP (37 atoms): 71 s on 16 vCPUs (AMD EPYC).", "rev-vdW-DF2 relaxation of a molecule in VASP, 2 runs (37 atoms): 540 to 1,240 s each on 16 vCPUs (AMD EPYC).", "rev-vdW-DF2 force constants of a molecule by finite differences in VASP, 5 runs (37 atoms): 1,392 to 1,853 s each on 16 vCPUs (AMD EPYC).", "single points on a molecule, up to r²SCAN+rVV10, in VASP (37 atoms): 447 s on 16 vCPUs (AMD EPYC).", "single points on a molecule, up to PBE0, in VASP (37 atoms): 248 s on 16 vCPUs (AMD EPYC)."]}